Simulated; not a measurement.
{"formula": "Mo8O23", "space_group": "P2/c", "property": "surface energy and band edges", "of": {"face": "(1 0 -2)", "termination": "O, with O at 0.54 Å and MoO at 1.86 Å beneath it as cut"}, "method": {"name": "r²SCAN+U (U = 2.7 eV on Mo) on a slab", "program": "dft"}, "notes": ["Those differ slightly, which adds to the error of any difference between the runs, and can by itself fail a check.", "The cut isn't flat, but goes round some atoms.", "The cut breaks 10.8 Mo–O (1.97 to 2.17 Å) bonds per nm², for the two new faces together.", "With a U, the d or f electrons at a face may have several states, and no other was sought.", "The slab is bare and stoichiometric. A learned potential (PET-OMat) chose its cut and starting positions, from which r²SCAN+U relaxed it, with its middle held.", "The remaining notes are on the crystal's structure and ground state.", "r²SCAN+U can choose the wrong magnetic order, or give one to a crystal that really has none."], "caution": "Some of these results are doubtful; see the notes after them.", "values": {"surface_energy_J_per_m2": null, "ionisation_energy_eV": null, "electron_affinity_eV": null}, "structure": {"cell": {"a": 13.435, "b": 4.057, "c": 17.023, "beta": 106.37}, "sites": [["Mo", "4g", 0.0653, 0.0851, 0.4179], ["Mo", "4g", 0.1836, 0.0825, 0.7455], ["Mo", "4g", 0.3156, 0.088, 0.0804], ["Mo", "4g", 0.445, 0.0913, 0.9029], ["O", "2a", 0, 0, 0], ["O", "4g", 0.0656, -0.0065, 0.1644], ["O", "4g", 0.0671, 0.4967, 0.9158], ["O", "4g", 0.1298, -0.007, 0.3297], ["O", "4g", 0.1917, 0.4975, 0.2454], ["O", "4g", 0.2006, -0.0033, 0.4969], ["O", "4g", 0.2627, 0.0148, 0.1646], ["O", "4g", 0.3205, 0.4917, 0.5776], ["O", "4g", 0.326, -0.0107, 0.3274], ["O", "4g", 0.4106, 0.0025, 0.0038], ["O", "4g", 0.4469, 0.4877, 0.4074], ["O", "4g", 0.4573, -0.0103, 0.1515]], "relaxed_in": "r²SCAN+U (U = 2.7 eV on Mo)", "starting_structure": "a measured one from the Crystallography Open Database", "slab": {"atoms": 124, "thickness_A": 16.0, "surface_cell": {"a": 4.06, "b": 27.46, "gamma": 90.0}}}, "ground_state": {"method": "r²SCAN+U", "program": "dft", "energy_above_hull_meV_per_atom": 0, "magnetic_order": "antiferromagnetic"}, "notes_on_the_results": {"notes": ["More than 3.5 Å below the face, neighbouring atoms move 1.3 Å against each other as the slab relaxes, so it may no longer be a piece of this crystal. So its figures are unreliable, and none is given as a value.", "The remaining notes are on the crystal's structure and ground state.", "Where a spin is spread over several atoms, as here, the gap in r²SCAN+U was mostly from a tenth to nearly all of HSE06's in our tests."], "on_the_method": {"known_error": "None applies, since it gives no value."}}, "run_times": {"this_property": ["The learned potential PET-OMat, first guess at the structure, which DFT may not use (62 atoms): 25 s on 4 vCPUs (AMD EPYC).", "The learned potential PET-OMat, screening and relaxations of candidate slabs, 5 runs: from 9 s (at most 96 atoms) to 25 min (at most 200 atoms, 10 faces) on 16 vCPUs, summing to 35 min.", "r²SCAN+U relaxation in a fixed cell, 5 runs (spin-polarised, cell with vacuum): from 2.3 min (62 atoms, 12 k-points, 6 steps) to 17 min (124 atoms, 6 k-points, 12 steps) on 16 vCPUs (AMD EPYC), summing to 53 min.", "r²SCAN+U relaxation in a fixed cell, 3 runs (spin-polarised, cell with vacuum): from 14 min (310 atoms, 4 k-points, 8 steps) to 69 min (186 atoms, 18 k-points, 13 steps) on 32 vCPUs, summing to 2.2 h.", "r²SCAN+U single point, 4 runs (spin-polarised, cell with vacuum): from 6.2 min (186 atoms, 6 k-points) to 33 min (186 atoms, 28 k-points) on 32 vCPUs, summing to 75 min.", "r²SCAN+U single point, 9 runs (spin-polarised): from 56 s (62 atoms, 8 k-points, cell with vacuum) to 8.5 min (62 atoms, 252 k-points) on 16 vCPUs (AMD EPYC), summing to 36 min.", "r²SCAN+U single point with band energies, 2 runs (spin-polarised, cell with vacuum): 8.9 min (124 atoms, 21 k-points, bands at 26 k-points) and 20 min (310 atoms, 6 k-points, bands at 14 k-points) on 32 vCPUs (AMD EPYC).", "r²SCAN+U single point with band energies, 2 runs (62 atoms, bands at 1 k-point, spin-polarised): 40 s (15 k-points) and 73 s (30 k-points) on 16 vCPUs (AMD EPYC).", "HSE06 single point with band energies (62 atoms, 6 k-points, bands at 3 k-points, spin-polarised): 4.4 min on 32 vCPUs (AMD EPYC).", "PBEsol+U single point, 2 runs (62 atoms, 4 k-points, spin-polarised): 40 to 49 s each on 4 vCPUs (AMD EPYC).", "PBEsol+U search for the lowest filling of the orbitals (62 atoms, 4 k-points, spin-polarised, light settings): 2.0 min on 16 vCPUs (AMD EPYC).", "HSE06 single point with band energies (62 atoms, 6 k-points, bands at 3 k-points, spin-polarised): 16 min on 32 vCPUs (AMD EPYC).", "HSE06 single point (62 atoms, 8 k-points, spin-polarised, cell with vacuum): 9.1 min on 16 vCPUs (AMD EPYC).", "HSE06 single point, with its SCF unconverged (124 atoms, 5 k-points, spin-polarised, cell with vacuum): 58 min on 32 vCPUs (Intel Xeon).", "HSE06 single point (124 atoms, 5 k-points, spin-polarised, cell with vacuum): 5.9 h on 32 vCPUs (Intel Xeon).", "Together these used 393 vCPU-hours.", "These runs were for 4 cuts of its faces together."]}}